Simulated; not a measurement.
{"formula": "CaHf4Ir5", "space_group": "P4/mmm", "property": "relaxed structure and formation energy", "method": {"name": "r²SCAN", "program": "dft", "known_error": "On alloys and other crystals with few anions or none in our tests, it missed measured formation enthalpies by 0.05 eV per atom and volumes by 1.5% on average. Its competing phases and elements may have used any of our builds. Put on one zero, their energies agreed within 0.13 meV per atom in nine of ten, but about one magnetic run in fifty ended in another state."}, "notes": ["A learned potential took the relaxation's first steps, and DFT finished it. No distortion of lower symmetry was looked for, except any that an order of spins or orbitals brings, so the crystal may be unstable against one.", "The values with spin–orbit coupling rest on a further run, with no atom moved. All the others leave it out.", "The hull is built from a list of measured and predicted phases of these elements, in the same method. Most of those were relaxed by a learned potential and then loosely by DFT, which in a few left the potential's cell as it was.", "In our tests the cohesive energies of 22 transition metals missed by 0.4 eV per atom on average, and a compound carries its elements' errors in proportion.", "The states at the Fermi level are averaged over about 0.1 eV.", "A label such as Hf1 counts that element's sites, in the structure's order.", "The formation energy is relative to fcc Ca, hcp Hf and fcc Ir.", "Our list of phases has no other structure of this formula, so none was compared."], "values": {"formation_energy_eV_per_atom": -0.899, "energy_above_hull_meV_per_atom": 45, "cohesive_energy_eV_per_atom": 7.21, "band_gap_eV": 0.0, "states_at_fermi_level_per_eV_per_atom": 0.58, "unenhanced_sommerfeld_coefficient_mJ_per_K2_per_mol_of_atoms": 1.36, "density_g_per_cm3": 15.7, "volume_Å3_per_atom": 18.15, "magnetic_order": "none", "formation_energy_with_spin_orbit_eV_per_atom": -0.894, "band_gap_with_spin_orbit_eV": 0.0, "states_at_fermi_level_with_spin_orbit_per_eV_per_atom": 0.59, "dimensions_of_bonding": 3, "is_polar": false, "nearest_neighbours_Å": {"Hf–Ir": 2.7, "Ca–Ir": 3.16}, "neighbours": {"Ca": "8 Ir at 3.16 Å and 4 Ca at 3.25 Å", "Hf1": "8 Ir (4 at 2.70 and 4 at 2.91 Å) and 5 Hf (4 at 3.25 and 1 at 3.36 Å)", "Hf2": "8 Ir (4 at 2.78 and 4 at 2.82 Å) and 6 Hf (4 at 3.25, 1 at 3.29 and 1 at 3.36 Å)", "Ir1": "8 Hf at 2.82 Å and 6 Ir (2 at 3.22 and 4 at 3.25 Å)", "Ir2": "4 Hf at 2.70 Å, 4 Ca at 3.16 Å and 5 Ir (1 at 3.21 and 4 at 3.25 Å)", "Ir3": "8 Hf (4 at 2.78 and 4 at 2.91 Å) and 6 Ir (1 at 3.21, 1 at 3.22 and 4 at 3.25 Å)"}, "shortest_distances_of_other_pairs_Å": {"Ca–Hf": 3.6}, "lowest_mixture_of_other_formulas": [{"formula": "CaHf2Ir3", "space_group": "P4/mmm", "share_of_atoms": 0.6, "formation_energy_eV_per_atom": -0.87, "structure_is_from": "Alexandria"}, {"formula": "HfIr", "space_group": "Cmcm", "share_of_atoms": 0.4, "formation_energy_eV_per_atom": -1.053, "structure_is_by_analogy": true}], "energy_above_that_mixture_meV_per_atom": 45}, "structure": {"cell": {"a": 3.248, "c": 17.204}, "sites": [["Ca", "1a", 0, 0, 0], ["Hf", "2g", 0, 0, 0.2093], ["Hf", "2g", 0, 0, 0.4044], ["Ir", "1d", 0.5, 0.5, 0.5], ["Ir", "2h", 0.5, 0.5, 0.1264], ["Ir", "2h", 0.5, 0.5, 0.313]], "relaxed_in": "r²SCAN", "before_relaxation": {"source": "a calculated one from the Alexandria database", "space_group": "P4/mmm", "cell": {"a": 3.287, "c": 17.084}, "sites": [["Ca", "1a", 0, 0, 0], ["Hf", "2g", 0, 0, 0.2086], ["Hf", "2g", 0, 0, 0.4035], ["Ir", "1d", 0.5, 0.5, 0.5], ["Ir", "2h", 0.5, 0.5, 0.1269], ["Ir", "2h", 0.5, 0.5, 0.3125]]}}, "notes_on_the_results": {"notes": ["Weak moments appear on a coarse mesh of k-points, but not on the finest."]}, "run_times": {"relaxation_and_ground_state": ["The learned potential PET-MAD, first guess at the structure, which DFT may not use (10 atoms): 10 s on 4 vCPUs (AMD EPYC).", "r²SCAN single point, 10 runs (10 atoms): from 13 s (196 k-points, light settings) to 2.2 min (484 k-points, spin-polarised) on 4 vCPUs (Intel Xeon), summing to 8.1 min.", "r²SCAN single point, 13 runs (20 atoms, spin-polarised): from 16 s (128 k-points, light settings) to 82 s (242 k-points) on 16 vCPUs, summing to 8.2 min.", "r²SCAN relaxation, 7 runs: from 20 s (10 atoms, 484 k-points, 7 steps) to 6.0 min (20 atoms, 242 k-points, spin-polarised, 8 steps) on 16 vCPUs (AMD EPYC), summing to 16 min.", "r²SCAN single point with band energies (10 atoms, 288 k-points, bands at 141 k-points): 11 s on 16 vCPUs (AMD EPYC).", "r²SCAN single point with density of states (10 atoms, 98 k-points, 784-point k-mesh for the density of states): 34 s on 4 vCPUs (Intel Xeon).", "r²SCAN+SOC single point with density of states (10 atoms, 98 k-points, 784-point k-mesh for the density of states): 30 s on 16 vCPUs (AMD EPYC).", "Together these used 7.3 vCPU-hours."]}}